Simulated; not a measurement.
{"step": "MoOCl4* → MoOCl3* + Cl*", "covered_by": "H*, 12 in the cell, or 10.8 a nm²", "face": "Mo(321)", "about": "Part of a network of reactions for the thermal atomic layer deposition of Mo on itself. The slab was cut from the crystal at rev-vdW-DF2's lattice (a = 3.149 Å), and is 8.2 Å thick, with its lowest 45% of atoms held. It has narrow (110) terraces, between close-packed steps. In rev-vdW-DF2's tests of this slab with Cl, CO and an adatom, a finer k-mesh than the energies' moved an energy of adsorption by up to 0.02 eV (0.9%), a wider cell (where the site was the same) by 0.010 eV (0.5%), and more held layers by 0.007 eV (0.4%), where the percentages are of those energies' mean size.", "method": "Plane-wave PAW DFT in our DFT code. rev-vdW-DF2 made the structures and vibrations, from starts that learned potentials proposed, and r²SCAN+rVV10, optB88-vdW and RPBE are single points on those structures. optB88-vdW is close kin to rev-vdW-DF2, so their agreement shows little. RPBE has no dispersion, so it binds large fragments too weakly, to the slab and to each other. A star marks what is adsorbed. Energies are electronic, with no zero-point energy unless they say so. PET-MAD ran with D3 dispersion. The slab is Mo66, with its lowest 30 atoms held, in a cell of 1.11 nm² by 25 Å, with a dipole correction. Its k-mesh is 2×2 shifted for structures and 3×3 for energies, which are extrapolated from a Gaussian smearing of 0.2 eV. Each energy had a search for lower electronic states. rev-vdW-DF2's also tested for a magnet, and the other methods have spin only where it found one. In a bond or a structure the slab's atoms are marked (s) and the layer's (l), and z is from the slab's highest atom under the layer alone. Atoms count as bonded within 1.22 times the sum of their covalent radii plus 0.1 Å, and hollows of different stacking aren't told apart. Wavenumbers are with the slab held still, so by the reduced mass the stretch of a bond to one of its atoms is too low, by up to about half where that atom is much the lighter. The layer is held still too, so the stretch of a heavy atom's bond to one of its light atoms can be several times too low. The layer's copies are spectators, and whatever the equation names is added to them. Every structure has that same count, which stay whole on the slab but are arranged anew, and its energy is taken against the layer alone, as its own search arranged it, which needn't be the lowest way. What is added can squeeze the spectators into the rest of a small cell, which can cost more than on a wide face at this coverage. Only a metal atom that is added, bare or in a complex, may bond to spectators, and not if one of its ligands is their like. Any other bond to one counts as another species, and so as another step. Whether such a layer would form, or last at a process's temperature, isn't tested here. Each reactant and product is at its lowest found, in a cell of its own with the whole layer. But MoOCl4* was sought by landing the free molecule, so a lower form may lie behind a barrier. A path may pass through such a form, and the values still count from the given one.", "the_layer_alone_in_rev-vdW-DF2": {"copies_by_their_bonds": {"H to 3 Mo": 6, "H to 2 Mo": 6}}, "search": "The learned potential PET-MAD began 18 scans and 40 guesses with the bonds half made, tried tops in 80 further arrangements of the spectators, and refined the lowest. DFT tried 3 of its lowest paths, and a lower one may exist. Moves between sites, of the spectators too, are taken to be faster than the step.", "known_errors": ["Against 15 barriers of small molecules on Ru, Rh, Ir and NiAl, derived from measurements (three are those of functionals that match molecular beams, one of them RPBE), the mean absolute error was 0.41 eV (46% of the mean size) in rev-vdW-DF2, 0.50 (55%) in r²SCAN+rVV10, 0.35 (39%) in optB88-vdW and 0.16 (18%) in RPBE. On average rev-vdW-DF2 put the 7 from the gas 0.56 eV (77%) too low, the 5 splittings on the surface 0.29 eV (31%) too low and the 3 recombinations 0.28 eV (22%) too high. In rev-vdW-DF2, 29 differences between them of over 0.2 eV (0.87 on average) were 58% off, and 86% had the right sign. So rev-vdW-DF2 missed our pass mark (0.2 eV and 25%, with differences under 50% off and 85% right in sign). RPBE met it. Trends between faces are barely tested. No measured case had a halogen, a precursor or a large ligand, or was on Mo or a silicide.", "In all 26 whole reactions that were checked against tabulated enthalpies (of metal halides, carbonyls and RuO₄), all four methods put the way from the gaseous precursor to the film too far uphill, by a mean 1.6 to 1.9 eV a molecule (47% to 57% of the mean size). Their spread doesn't show this error, and how it's shared among the steps is unknown.", "That check is of clean faces. Among spectators only two values were checked, water's binding among O on Ru and CO's barrier to burning among O on Rh (with 0.44 of a layer, against the measured 0.5), and the mean absolute error was 0.18 eV (20% of the mean size) in rev-vdW-DF2, 0.33 (37%) in r²SCAN+rVV10, 0.18 (21%) in optB88-vdW and 0.27 (30%) in RPBE. These are too few for a pass.", "A lower arrangement may exist. A fragment that is no step's reactant has seldom had such a start.", "Of 161 random states and tops on covered faces, a search twice as long from another seed found one lower by over 0.1 eV for 29 (18%), by 1.12 eV at most, and only a higher one for 25. It found one for 1 of the 2 that had none.", "In 14 random cases with no spin in the narrower cells, VASP's r²SCAN+rVV10 gave the saddles' heights over their two ends within 0.008 eV of this program's on average (1.0% of their mean size), and 0.04 eV at worst."], "outcome": "The top is a saddle that was converged on DFT's forces, with a negative curvature along its mode. DFT relaxations from its two sides gave the structures before and after it. Those could stop at 0.05 eV/Å, so either may be a shelf and no true minimum.", "top_above_the_reactants_eV": {"covered": {"rev-vdW-DF2": 0.0, "r²SCAN+rVV10": -0.02, "optB88-vdW": 0.01, "RPBE": -0.07, "range": "0.08 eV, of values near zero (0.03 eV without RPBE)"}, "clean": {"rev-vdW-DF2": 0.08, "r²SCAN+rVV10": 0.06, "optB88-vdW": 0.08, "RPBE": 0.05}}, "top_above_the_free_molecule_eV": {"covered": {"rev-vdW-DF2": -5.18, "r²SCAN+rVV10": -5.82, "optB88-vdW": -4.97, "RPBE": -2.68, "range": "3.14 eV, 67% of their mean size (0.85 eV without RPBE)", "signs": "agree"}, "clean": {"rev-vdW-DF2": -6.79, "r²SCAN+rVV10": -7.53, "optB88-vdW": -6.72, "RPBE": -4.6}}, "rise_of_the_top_from_the_clean_face_eV": {"rev-vdW-DF2": 1.61, "r²SCAN+rVV10": 1.71, "optB88-vdW": 1.74, "RPBE": 1.91, "range": "0.30 eV, 17% of their mean size (0.13 eV without RPBE)", "signs": "agree"}, "rates": {"about": "By transition-state theory, at kT/h over the highest in free energy of the top and the two sides, with no tunnelling, diffusion or count of equivalent paths. Where two fragments meet, a constant is per site, and is to be multiplied by both coverages. The adsorbate's atoms vibrate harmonically on a rigid slab, with imaginary modes and those under 50 cm⁻¹ raised to that, which understates the entropy of what is loosely bound. They leave out the layer's own vibrations and the entropy of its arrangements. The products apart have no energy here, so no rise to them is counted.", "°C": [200, 300, 400], "forward": {"rev-vdW-DF2_zero_point_change_to_the_top_eV": -0.01, "rev-vdW-DF2_prefactor_over_the_top_at_300_°C_per_s": "3.6e+12", "log10_rate_constant_per_s": {"rev-vdW-DF2": [12.6, 12.6, 12.6], "r²SCAN+rVV10": [12.9, 12.8, 12.8], "optB88-vdW": [12.6, 12.6, 12.6], "RPBE": [13.0, 13.1, 13.1], "range": [0.4, 0.5, 0.5], "range_without_RPBE": [0.3, 0.2, 0.2]}}, "from_the_gas": {"about": "Of an ideal gas that is trapped at every collision, and then either leaves or takes this step, on 15 sites a nm². It assumes a free way to where the path begins, which may be a ready hole in the layer, so the real chance may be orders of magnitude lower.", "collisions_per_site_and_s_at_10_Pa": [5100.0, 4600.0, 4300.0], "log10_chance_per_collision_if_the_way_in_is_free": {"rev-vdW-DF2": [0.0, 0.0, 0.0], "r²SCAN+rVV10": [0.0, 0.0, 0.0], "optB88-vdW": [0.0, 0.0, 0.0], "RPBE": [0.0, 0.0, 0.0], "range": [0.0, 0.0, 0.0], "range_without_RPBE": [0.0, 0.0, 0.0]}}}, "in_rev-vdW-DF2": {"apart": {"MoOCl4*": "Mo to 4 Mo; Cl to 2 Mo (×2); Cl to 1 Mo; O to 3 Mo"}, "along_the_path": {"before": {"eV_against_the_top_on_the_structures_mesh": -0.06, "parting_Mo1–Cl5_Å": 2.55, "bonded": "Mo to 4 Mo; Cl to 2 Mo (×2); Cl to 3 Mo; O to 3 Mo"}, "top": {"eV_against_the_top_on_the_structures_mesh": 0.0, "parting_Mo1–Cl5_Å": 2.96, "bonded": "Mo to 4 Mo; Cl to 2 Mo (×3); O to 3 Mo"}, "after": {"eV_against_the_top_on_the_structures_mesh": -0.61, "parting_Mo1–Cl5_Å": 4.05, "bonded": "Mo to 5 Mo; Cl to 2 Mo (×2); Cl to 1 Mo; Cl to 3 Mo; O to 3 Mo"}}, "at_the_top": {"bonds_to_the_slab_Å": {"Mo1–Mo(s)": [2.56, 2.76, 2.9, 3.01], "Cl2–Mo(s)": [2.47, 2.55], "Cl3–Mo(s)": [2.51, 2.64], "Cl5–Mo(s)": [2.4, 2.53], "O6–Mo(s)": [2.0, 2.15, 2.18]}, "own_bonds_Å": {"Mo1–Cl2": 2.57, "Mo1–Cl3": 2.54, "Mo1–Cl4": 2.35, "Mo1–Cl5": 2.96, "Mo1–O6": 1.97}, "bader_charge_e": -2.04, "bader_charges_e": {"Mo1": 1.14, "Cl2": -0.52, "Cl3": -0.53, "Cl4": -0.52, "Cl5": -0.51, "O6": -1.11}, "work_function_eV": {"the_layer_alone": 5.1, "with_it": 5.39}, "wavenumbers_cm-1": "59i 68 83 106 130 136 143 161 197 212 234 242 256 281 297 332 364 644", "to_the_nearest_spectators_Å": ["O6–H(l) 2.61", "O6–H(l) 2.66", "Cl5–H(l) 2.75"], "structure_Å": "Mo1 0.00 0.00 1.09; Cl2 0.03 -2.36 2.09; Cl3 2.52 0.14 1.36; Cl4 0.11 0.80 3.30; Cl5 -2.69 -0.66 2.13; O6 -0.37 1.74 0.24; Mo(s) 0.58 -1.04 -1.56; Mo(s) -1.43 0.83 -1.43; Mo(s) 1.52 1.40 -0.73; Mo(s) -1.57 -1.81 0.17; Mo(s) 0.55 -3.72 0.10; Mo(s) 3.59 -0.39 -0.85; Mo(s) -3.50 0.16 0.02; Mo(s) -0.41 3.46 -0.77; H(l) -2.35 3.42 -0.04; H(l) 0.77 4.06 0.86; H(l) -4.26 1.39 1.20"}}, "notes": ["Where a top lies below the reactants or the products, the barrier is only the rise to the higher of those."], "doubts": ["The barrier to getting through the layer from the gas has no estimate here, and may be what limits this step.", "Some of these results are doubtful; see the notes after them."], "notes_on_the_results": {"doubts": ["On PET-MAD 21 of 56 starts of MoOCl4* broke up, so it may split where it reaches the slab, as most of those starts put it in a ready hole in the layer. Its state is only the lowest that stayed whole.", "On PET-MAD 50 of 64 starts of MoOCl4* on the clean face broke up, so it may split as it lands. Its state is only the lowest that stayed whole."]}, "run_times": ["a search for a fragment's layers with the learned potential PET-MAD (92 atoms): 1,230 s on 16 vCPUs (AMD EPYC).", "anneals by molecular dynamics, and relaxations with a learned potential, and not DFT (78 atoms): 112 s on one shared H100.", "relaxations with a learned potential, and not DFT (78 atoms): 1 s on one shared H100.", "rev-vdW-DF2 relaxation of a slab in our DFT code, 4 runs (78 atoms): 66 to 80 s each on 16 vCPUs (AMD EPYC).", "rev-vdW-DF2 single point on a slab in our DFT code, with a search for lower electronic states, 4 runs (78 to 84 atoms): 27 to 562 s each on 16 vCPUs (AMD EPYC).", "a search for a fragment's poses with the learned potential PET-MAD (72 atoms): 441 s on 16 vCPUs (AMD EPYC).", "a search for a step's saddles with the learned potential PET-MAD, 2 runs (72 to 84 atoms): 631 to 1,697 s each on 16 vCPUs (AMD EPYC).", "a search for a fragment's poses among spectators with the learned potential PET-MAD (84 atoms): 819 s on 16 vCPUs (AMD EPYC).", "rev-vdW-DF2 search for a saddle and its ends in our DFT code, with the learned potential PET-MAD choosing the steps (84 atoms): 1,279 s on 16 vCPUs (AMD EPYC).", "r²SCAN+rVV10 single point on a slab in our DFT code, with a search for lower electronic states, 2 runs (78 to 84 atoms): 158 to 701 s each on 16 vCPUs (AMD EPYC, Intel Xeon).", "optB88-vdW single point on a slab in our DFT code, with a search for lower electronic states, 2 runs (78 to 84 atoms): 53 to 133 s each on 16 vCPUs (AMD EPYC, Intel Xeon).", "RPBE single point on a slab in our DFT code, with a search for lower electronic states, 2 runs (78 to 84 atoms): 40 to 73 s each on 16 vCPUs (AMD EPYC, Intel Xeon).", "rev-vdW-DF2 force constants of an adsorbate by finite differences in our DFT code (84 atoms): 1,066 s on 16 vCPUs (Intel Xeon)."]}